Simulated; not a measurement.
{"formula": "Y4N3S", "space_group": "P6_3/mmc", "property": "plasma frequency and Fermi velocity", "method": {"name": "r²SCAN", "program": "The DFT code and BoltzTraP2 26.3.1", "known_error": "In our tests on 28 metals, its plasma frequencies missed the measured ones by 13% in the median and were mostly too high, most of all in the magnets Fe and FeSn, at 1.7 and 2.6 times the measured."}, "notes": ["BoltzTraP2 interpolated the bands from 1215 irreducible k-points. The sums over the Fermi surface are at 300 K, without spin–orbit coupling. The plasma frequency is Drude's, unscreened. All electrons are taken to have one mean free path λ, which isn't calculated. Correlations that make electrons heavier are left out."], "caution": "The crystal's structure or ground state is in some doubt; see the notes after the results.", "values": {"plasma_frequency_eV": 3.22, "rms_fermi_velocity_1e5_m_per_s": 6.35, "resistivity_times_mean_free_path_1e-16_ohm_m2": 31.3, "lowest_plasma_frequency_eV": 0.91, "highest_plasma_frequency_eV": 3.89, "resistivity_times_mean_free_path_along_best_axis_1e-16_ohm_m2": 21.9, "resistivity_times_mean_free_path_along_worst_axis_1e-16_ohm_m2": 219}, "structure": {"cell": {"a": 3.538, "c": 23.94}, "sites": [["Y", "4e", 0, 0, 0.1701], ["Y", "4f", "1/3", "2/3", 0.0564], ["N", "2a", 0, 0, 0], ["N", "4f", "1/3", "2/3", 0.6203], ["S", "2c", "1/3", "2/3", 0.25]], "relaxed_in": "r²SCAN", "starting_structure": "a calculated one from the Open Quantum Materials Database"}, "ground_state": {"method": "r²SCAN", "program": "dft", "energy_above_hull_meV_per_atom": 7, "magnetic_order": "none"}, "notes_on_the_results": {"notes": ["The plasma frequency is 3.89 eV in the ab plane and 0.91 along c, with a root mean square of 3.22. On their own k-mesh, these sums have 0.16 states per eV and atom at the Fermi level.", "The resistivity times λ is 21.9 × 10⁻¹⁶ Ω m² in the ab plane and 219 along c, with a harmonic mean of 31.3.", "The remaining notes are on the crystal's structure and ground state.", "Another structure of this formula, one from Alexandria in space group R-3m, lies 6 meV per atom below the crystal."]}, "run_times": {"this_property": ["r²SCAN single point with band energies, 9 runs (16 atoms, 242 k-points): from 9 s (bands at 42 k-points) to 29 s (bands at 1,215 k-points) on 16 vCPUs, summing to 2.6 min.", "BoltzTraP2, band interpolation and Boltzmann transport, 5 runs (16 atoms, 4 bands): from 4 s (210 irreducible k-points) to 15 s (1,215 irreducible k-points) on 4 vCPUs (AMD EPYC), summing to 34 s.", "Together these used 45 vCPU-minutes."]}}